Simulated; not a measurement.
{"formula": "PdTeSe", "space_group": "P2_1/m", "property": "band gap", "method": {"name": "HSE06, without phonons or spin–orbit coupling, but for the values that name the coupling", "program": "dft", "known_error": "In our tests HSE06 closed several narrow gaps, of up to 0.3 eV, and an optical one of 0.75 eV. A zero can also be false where the real crystal has a lower symmetry."}, "notes": ["The calculation keeps the crystal's symmetry, so it could miss a gap that needs orbitals or charges to order, or atoms to pair."], "caution": "The crystal's structure or ground state is in some doubt; see the notes after the results.", "values": {"band_gap_eV": 0.0, "band_gap_with_spin_orbit_eV": 0.0}, "structure": {"cell": {"a": 5.112, "b": 3.911, "c": 6.841, "beta": 93.89}, "sites": [["Pd", "2e", 0.0032, 0.25, 0.2407], ["Te", "2e", 0.2666, 0.25, 0.6045], ["Se", "2e", 0.7427, 0.25, 0.8988]], "relaxed_in": "r²SCAN", "starting_structure": "a calculated one from the Alexandria database"}, "ground_state": {"method": "r²SCAN", "program": "dft", "energy_above_hull_meV_per_atom": 15, "band_gap_eV": 0.0, "band_gap_with_spin_orbit_eV": 0.0, "magnetic_order": "none"}, "notes_on_the_results": {"notes": ["When HSE06 is made self-consistent with spin–orbit coupling, there is still no gap.", "The remaining notes are on the crystal's structure and ground state.", "Another structure of this formula, one from the Materials Project in space group P3m1, lies 8 meV per atom below the crystal."]}, "run_times": {"this_property": ["HSE06 single point with band energies (6 atoms, 120 k-points, bands at 12 k-points): 28 s on 16 vCPUs (AMD EPYC).", "HSE06 single point (6 atoms, 120 k-points): 17 s on 16 vCPUs (AMD EPYC).", "r²SCAN+SOC single point with band energies (6 atoms, 200 k-points, with a search for the band edges over many further k-points): 26 s on 16 vCPUs (AMD EPYC).", "HSE06+SOC single point with band energies (6 atoms, 120 k-points, bands at 5 k-points): 3.3 min on 16 vCPUs (AMD EPYC).", "Together these used 72 vCPU-minutes."]}}